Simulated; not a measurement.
{"formula": "LaRhSn", "space_group": "P-62m", "property": "surface energy and work function", "of": {"face": "(0 0 0 1)", "terminations": ["La3Rh, with Rh2Sn3 at 2.12 Å beneath it as cut", "Rh2Sn3, with La3Rh at 2.12 Å beneath it as cut"]}, "method": {"name": "r²SCAN on a slab", "program": "dft", "known_error": "In our r²SCAN tests, work functions were 0.2 eV too low on average and up to 0.7 (37 faces of 16 crystals), and five elements' mean surface energies within 21% of measurement; compounds' are untested."}, "notes": ["The surface stress is rough: in our test on one face of a metal, it went from 0.8 to 1.9 N/m with the mesh and the thickness.", "The cut breaks 18.4 La–Sn (3.31 to 3.45 Å), 12.3 La–Rh (3.10 Å) and 6.1 Rh–Sn (2.80 Å) bonds per nm², for the two new faces together.", "The slab's two sides differ, so its energy and stress are their means, and any pair of numbers is in the order of the terminations.", "The slab is bare and stoichiometric. A learned potential (PET-OMat) chose its cut and starting positions, from which r²SCAN relaxed it, with its middle held. A reconstruction may have been missed, and no other thickness was tried.", "The values leave out spin–orbit coupling."], "values": {"mean_surface_energy_J_per_m2": 1.46, "work_function_eV": [2.73, 4.79], "mean_tensile_surface_stress_averaged_over_directions_N_per_m": 1.2, "outer_atoms_move_out_from_slab_middle_A": [{"La": -0.14, "Rh": -0.3}, {"Rh": -0.19, "Sn": 0.11}]}, "structure": {"cell": {"a": 7.514, "c": 4.239}, "sites": [["La", "3f", 0.417, 0, 0], ["Rh", "1a", 0, 0, 0], ["Rh", "2d", "1/3", "2/3", 0.5], ["Sn", "3g", 0.7557, 0, 0.5]], "relaxed_in": "r²SCAN", "starting_structure": "a calculated one from the Materials Project", "slab": {"atoms": 27, "thickness_A": 12.7, "surface_cell": {"a": 7.51, "b": 7.51, "gamma": 120.0}}}, "ground_state": {"method": "r²SCAN", "program": "dft", "energy_above_hull_meV_per_atom": 0, "magnetic_order": "none"}, "run_times": {"this_property": ["The learned potential PET-OMat, first guess at the structure, which DFT may not use (9 atoms): 7 s on 4 vCPUs (Intel Xeon).", "The learned potential PET-OMat, screening and relaxations of candidate slabs, 4 runs (at most 112 atoms): from 23 s (1 face) to 3.3 min (11 faces) on 16 vCPUs, summing to 5.0 min.", "r²SCAN relaxation in a fixed cell, 4 runs (cell with vacuum): from 40 s (27 atoms, 25 k-points, 6 steps) to 55 s (18 atoms, 45 k-points, 7 steps) on 16 vCPUs (AMD EPYC), summing to 3.0 min.", "r²SCAN single point, 4 runs (cell with vacuum): from 32 s (27 atoms, 64 k-points) to 60 s (18 atoms, 104 k-points) on 16 vCPUs (AMD EPYC), summing to 3.3 min.", "r²SCAN single point, 3 runs (9 atoms): from 51 s (1,024 k-points) to 1.9 min (1,040 k-points) on 4 vCPUs (AMD EPYC), summing to 4.7 min.", "Together these used 3.3 vCPU-hours.", "These runs were for 4 cuts of its faces together."]}}